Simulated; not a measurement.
{"formula": "V3GeCN", "space_group": "P-3m1", "property": "magnetocrystalline anisotropy and orbital moments", "method": {"name": "r²SCAN with spin–orbit coupling, in the projected form, by second variation, summed by tetrahedra, without the spins' canting", "program": "dft", "known_error": "On 20 ferromagnetic metals in our tests, given their measured structures and orders, it had the measured easy direction for 16 and the anisotropy constant within a factor of two for 10, but another order can reverse its sign. r²SCAN has no unique form for spins that can tilt. On 60 random magnets with small cells, in the DFT code but with smearing, older PAW data and coarser k-meshes, the spin–orbit part in its multicollinear form, which we trust less, differed from the projected form's by a median of 21%, and had the other sign for 6."}, "notes": ["The anisotropy is for 0 K, and includes the dipolar energy. We haven't tested the orbital moments against measurements.", "The remaining notes are on the crystal's structure and ground state.", "r²SCAN can give a metal moments that are too large, or that the real one lacks, and can choose the wrong order."], "caution": "The crystal's structure or ground state is in some doubt; see the notes after the results.", "values": {"anisotropy_constant_MJ_per_m3": 0.066, "anisotropy_energy_meV_per_magnetic_atom": 0.011, "easy_axis": "[0.44 0.89 1]", "hard_axis": "[0.50 1 −0.02]", "direction_is_clear_of_the_k_point_error": true, "orbital_moments_μB": {"spins along [0.44 0.89 1]": {"V1": -0.02, "V2": -0.002, "V3": -0.018, "V4": -0.006}, "spins along a": {"V1": -0.014, "V2": 0.0, "V3": -0.017, "V4": -0.008}}}, "structure": {"cell": {"a": 2.961, "c": 17.268}, "sites": [["V", "1a", 0, 0, 0], ["V", "1b", 0, 0, 0.5], ["V", "2d", "1/3", "2/3", 0.1331], ["V", "2d", "1/3", "2/3", 0.3687], ["Ge", "2c", 0, 0, 0.2518], ["C", "2d", "1/3", "2/3", 0.5706], ["N", "2d", "1/3", "2/3", 0.9305]], "relaxed_in": "r²SCAN", "starting_structure": "a calculated one from the Open Quantum Materials Database"}, "ground_state": {"method": "r²SCAN", "program": "dft", "energy_above_hull_meV_per_atom": 74, "magnetic_order": "antiferromagnetic"}, "notes_on_the_results": {"notes": ["In the calculated order, spins are opposed in 1/3 of the V1–V3 pairs at 2.86 Å and in 2/3 of the V1–V1 pairs at 2.96 Å. An element's sites are numbered as they come in the structure. The real crystal's pattern can be another.", "Spin–orbit coupling is added to the collinear state by second variation. In r²SCAN the spin moments within atomic spheres are V1 ±1.24, V2 ±0.14, V3 ±1.21, V4 ±0.51, Ge ±0.04 μB.", "The easiest direction is [0.44 0.89 1]. Spins along a cost 0.0109 meV per magnetic atom more, and along [0.50 1 −0.02], the hardest, 0.0166. The barrier between the first two is K = 0.066 MJ/m³, to within about 0.002 from the k-points and how they are summed. The order has less symmetry than the crystal, and this is for the domain whose spins are reversed by the shortest step along [110] and kept by that along a.", "In meV per magnetic atom, the energy along a less that along [0.44 0.89 1] is made of +0.0145 from spin–orbit coupling in second variation with smearing, +0.0006 from removing the smearing and −0.0042 from the dipolar fields between the atoms (without a sample's shape). Half the change in each element's spin–orbit energy is V +0.0080, Ge +0.0067, C +0.0000, N +0.0000. That splits what two elements cause together equally between them, and would add up to the first part if second order were exact.", "Orbital moments are means over a site's atoms, projected on orthogonalised (Löwdin) atomic orbitals, in second variation, and positive where parallel to the atom's spin.", "The dipolar part is summed over the spin density of the run without spin–orbit coupling. It leaves out each atom's field on itself, taking an atom to be all the points that lie nearest to it. With touching spheres as the atoms, it would be −0.0031 meV per magnetic atom, in place of −0.0042.", "In its projected form, r²SCAN sees the spin density only along the direction that is being tested, so a tilt of the spins away from that direction has no exchange field. Symmetry lets the spins cant when they lie along some of these directions. The projected form leaves out the energy of that canting, which can exceed the whole anisotropy, and reverse its sign.", "The finest k-mesh has 1,408 points. The directions' energies are summed on it by tetrahedra, which have no smearing but converge more slowly with the k-mesh. The density, the spin and orbital moments and the elements' shares have a Gaussian smearing of 0.1 eV. The PAW data and the cutoff, of 561 eV, are the defaults of the DFT code.", "The remaining notes are on the crystal's structure and ground state.", "In its magnetic order, a distortion strains the crystal by up to 1.0% and shifts atoms by up to 0.01 Å, which is averaged out in the structure that is given."]}, "run_times": {"this_property": ["r²SCAN single point (24 atoms, 176 k-points, spin-polarised): 93 s on 8 vCPUs (Intel Xeon).", "NumPy and SciPy, dipolar sum over the spin density: 16 s on 8 vCPUs (Intel Xeon).", "r²SCAN single point with force-theorem magnetic anisotropy, continued from the converged state, 2 runs (24 atoms, 176 k-points, spin-polarised): 8.0 min and 27 min (1,408-point k-mesh for the non-self-consistent bands) on 8 vCPUs (Intel Xeon).", "Together these used 5.0 vCPU-hours."]}}